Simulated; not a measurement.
{"formula": "Na5Sm4Si4O16F", "space_group": "I-4", "property": "band gap under pressure", "method": {"name": "r²SCAN, from cells of slightly less and more volume with the shape and atoms relaxed, at 0 K", "program": "our DFT code", "known_error": "In our tests of r²SCAN on nine mostly stiff crystals without moments, the gap's dE/d ln V was on average 1.0 eV from the measured one and its dE/dP 7 meV per GPa, though a soft crystal's error per GPa can be many times that; none of those tests used our PAW files with 4f in the core."}, "notes": ["With 4f held in the core, the band edges are those of the other electrons, and the real crystal may have a 4f level between them.", "The remaining notes are on the crystal's structure and ground state.", "Sm is calculated as trivalent, with its 4f electrons held in the core, so their moment and levels are left out. Its PAW file is pslibrary's, regenerated with an added f projector that was set by agreement with VASP.", "Sm's empty 4f level may really lie below the conduction band, and narrow the gap.", "The gap in r²SCAN is usually too narrow, unless a real 4f level lies inside it."], "structure": {"cell": {"a": 11.768, "c": 5.455}, "sites": [["Na", "2a", 0, 0, 0], ["Na", "8g", 0.0889, 0.3944, 0.4866], ["Sm", "8g", 0.1164, 0.8167, 0.4773], ["Si", "8g", 0.1026, 0.2474, 0.9898], ["O", "8g", 0.035, 0.2116, 0.7413], ["O", "8g", 0.0477, 0.1849, 0.2273], ["O", "8g", 0.1075, 0.3851, 0.0239], ["O", "8g", 0.2026, 0.7671, 0.0591], ["F", "2b", 0, 0, 0.5]], "relaxed_in": "r²SCAN", "starting_structure": "a calculated one from the Materials Project"}, "values": {"gap_slope_with_pressure_meV_per_GPa": 60.9, "gap_slope_with_log_volume_eV": -6.66, "least_direct_gap_slope_with_log_volume_eV": -6.76, "hydrostatic_bulk_modulus_GPa": 109}, "ground_state": {"method": "r²SCAN", "program": "our DFT code", "energy_above_hull_meV_per_atom": 0, "band_gap_eV": 5.48, "magnetic_order_without_4f_moments": "none"}, "notes_on_the_results": {"notes": ["With 2% less and more volume (steps of 0.02 in ln V), and the shape and atoms relaxed, the pressure changes by +2.28 and −2.09 GPa, which is a bulk modulus of 109 GPa. Each 1% of volume changes a by 0.35% and c by 0.29%.", "The r²SCAN gap changes by +134 meV when squeezed and by −132 meV when stretched, so dE/d ln V is −6.66 eV and dE/dP is 60.9 meV per GPa.", "The least direct gap changes by +136 meV when squeezed and by −134 meV when stretched, so its dE/d ln V is −6.76 eV and its dE/dP is 61.9 meV per GPa."]}, "run_times": {"this_property": ["Our DFT code, r²SCAN relaxation in a fixed cell, 5 runs (30 atoms, 160 k-points): from 32 s (2 steps) to 62 s (5 steps) on 16 vCPUs (AMD EPYC), summing to 3.6 min.", "Our DFT code, r²SCAN single point with band energies, 3 runs (30 atoms, 24 k-points, bands at 18 k-points): 10 to 15 s each on 16 vCPUs (AMD EPYC), summing to 39 s.", "Together these used 69 vCPU-minutes."]}}